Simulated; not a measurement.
{"material": "A free film of cubic (fluorite, Fm-3m) CeO2 with (100) faces, 2 layers of cations thick, at its crystal's own lattice, bare", "series": ["A free film of cubic (fluorite, Fm-3m) CeO2 with (100) faces, at its crystal's own lattice, bare. What changes is the thickness."], "method": "Plane-wave PAW DFT in VASP 6.6.1, with static nuclei and a 600 eV cutoff, on a neutral periodic film of Ce4O8 with 14 Å of vacuum and a dipole correction. It was cut from the crystal's r²SCAN+rVV10 structure (indexed on a cell of 5.427, 5.427 and 5.427 Å at 90.0°, 90.0° and 90.0°), with a face of 5.427 × 5.427 Å at 90.0°. Energies are on a 2×2 k-mesh that is shifted off Γ. Levels are on a 2×2 one with Γ, which can miss a band's edge, and so are HSE06's energies, as differences from r²SCAN+rVV10's. One-shot HSE06 is HSE06's energy and levels on r²SCAN+rVV10's orbitals, without self-consistency. There is no vibrational energy, substrate or electrode. The learned potential PET-MAD, with an electrostatic term of ours, relaxed 186 arrangements of a face on 1 cut between the layers of cations, with the inside held, and then 72 whole films. It also relaxed 3 starts made from the forms that like films take at another thickness or strain, in a smaller cell or in a like compound. With steps from PET-MAD, r²SCAN+rVV10 relaxed 3 structures, and this is the lowest that keeps the phase. The others ended -0.71 and -0.94 eV from it. One that only DFT keeps may have little or no barrier against leaving its phase. No larger cell was searched, and no other phase unless this film or a like one fell into it. Every atom was free, with no symmetry. The other functionals' values are single points on that structure and on its crystal's. By our own marks, a film keeps its phase if at most a twentieth of its middle layers' bonds break, as few are new, and as vectors they lie within 0.35 Å of the crystal's on average. A bond that moves by over 1.2 Å counts as broken.", "known_errors": ["r²SCAN+rVV10's bare surface energies, as means over Wulff shapes, against 17 measured on oxides, nearly all by calorimetry on powders: 28% off on average (our mark is 25%), and 7 are too large in size; the changes between them are 79% off (mark 50%), and 37 of 49 go the right way. This missed our marks. The measurements disagree too: monoclinic ZrO2 has 3.45 J/m² by its heat of solution (Radha et al., 2009), and 1.93 by that of adsorbing water (Drazin and Castro, 2015).", "r²SCAN+rVV10's shifts of the outer atoms, against 18 from diffraction on TiO2, Al2O3, MgO and ZnO: 64% off on average (our mark is 40%), and 12 are too large in size; 16 of 18 have the right sign. This missed our marks.", "The crystals' ionisation energies in HSE06, one-shot or self-consistent, against 9 from photoemission on oxides and GaN: 7% off on average (our mark is 10%), and 3 are too large in size; the changes between them are 71% off (mark 50%), and 24 of 27 go the right way. This missed our marks.", "A search with twice the effort, from another seed, found a lower form, by over 0.02 J/m², in 0 of 40 bare films that keep their phase. The largest gain was 0.00 J/m², or 0% of their mean surface energy.", "The records give the forms so found, but a film with no such start may have missed as much.", "In PBEsol, Quantum ESPRESSO's energies for each area differ from VASP's by 1.1% on average, in 82 of our bare films.", "On average over the 20 of our bare CeO2 films that had both, one-shot HSE06 differs from self-consistent HSE06 by 1.1% in the energy for each area, -0.05 eV (-0.7%) in the ionisation energy and +1.02 eV (+32.1%) in the gap."], "doubts": ["Some of these results are doubtful; see the notes after them."], "thickness_at_the_crystal's_density_nm": 0.54, "r²SCAN+rVV10_phase": "Of the 16 bonds that its middle has as cut, it has broken 0, and it has made 0 new. As vectors they lie 0.33 Å from the crystal's. The coordination there is 5.3. So it keeps its phase. It is only metastable, as another film that was found lies 0.94 eV a cell (235 meV per cation) lower in r²SCAN+rVV10, at the same lattice. Of the 16 bonds that that one's middle has as cut, it has broken 0, and it has made 0 new. As vectors they lie 0.36 Å from the crystal's. The coordination there is 4.7. So it narrowly fails our marks, and is counted as having left its phase, though it may only be a distorted form of that.", "energies": {"about": "The film's energy over that of its crystal, for the area of its two faces, so it's their mean.", "surface_energy_J_per_m2": {"r²SCAN+rVV10": 1.971, "r²SCAN": 1.758, "PBEsol": 1.696, "LDA": 1.933, "one-shot HSE06": 1.673, "HSE06": 1.694, "spread_as_percent_of_the_main_value": 15}, "the_compound's_usual_phase": "cubic (fluorite, Fm-3m)", "the_film's_energy_over_that_phase's_crystal_meV_per_cation": {"r²SCAN+rVV10": 1811.9, "r²SCAN": 1616.1, "PBEsol": 1559.2, "LDA": 1776.5, "one-shot HSE06": 1537.9, "HSE06": 1557.0}}, "r²SCAN+rVV10_stress": {"about": "The film's stress beyond its crystal's, as the mean of its two faces. It's positive where a face would shrink, and x is along the cell's first axis.", "surface_stress_N_per_m": {"xx": 0.82, "yy": 0.94, "xy": 0.09}}, "levels_eV": {"the_top's_vacuum_over_the_bottom's": {"r²SCAN+rVV10": -0.04, "r²SCAN": -0.04, "PBEsol": -0.03, "LDA": -0.03, "HSE06": -0.05}, "about_the_edges": "Against the vacuum beside each face. The film's own edges are its last filled and first empty levels, wherever in the film they lie. The crystal's edges are those of the bulk, placed by the mean potential at the middle layers' cations, so they leave out surface states and confinement.", "the_film's_own_edges": {"r²SCAN+rVV10": {"top": {"ionisation_energy": 6.45, "electron_affinity": 4.4}, "bottom": {"ionisation_energy": 6.49, "electron_affinity": 4.43}, "gap": 2.05}, "one-shot HSE06": {"top": {"ionisation_energy": 7.02, "electron_affinity": 2.58}, "bottom": {"ionisation_energy": 7.06, "electron_affinity": 2.62}, "gap": 4.44}, "HSE06": {"top": {"ionisation_energy": 7.11, "electron_affinity": 3.65}, "bottom": {"ionisation_energy": 7.16, "electron_affinity": 3.7}, "gap": 3.46}}, "the_crystal's_edges": {"r²SCAN+rVV10": {"top": {"ionisation_energy": 6.62, "electron_affinity": 4.43}, "bottom": {"ionisation_energy": 6.66, "electron_affinity": 4.47}, "gap": 2.19}, "one-shot HSE06": {"top": {"ionisation_energy": 7.18, "electron_affinity": 2.73}, "bottom": {"ionisation_energy": 7.22, "electron_affinity": 2.77}, "gap": 4.46}, "HSE06": {"top": {"ionisation_energy": 7.22, "electron_affinity": 3.72}, "bottom": {"ionisation_energy": 7.27, "electron_affinity": 3.77}, "gap": 3.51}}}, "r²SCAN+rVV10_structure": {"about": "Coordinations are Hoppe's effective ones, with their weighted bond lengths. An anion's charge is Bader's, with its hydrogens'. A face's anions are those down to 1.2 Å under its outer layer of cations.", "space_group_within_0.05_A": "P1", "its_cut_leaves_two_like_faces": true, "the_crystal": {"coordination": 8.0, "bond_A": 2.35, "bader_charge_e": 2.38, "anions": ["8 O on 4 cations at 2.35 Å, -1.19 e"]}, "layers_of_cations_from_the_top": {"coordination": [5.2, 5.4], "bond_A": [2.231, 2.243], "bader_charge_e": [2.3, 2.31]}, "spacings_between_them_A": [2.682], "their_changes_from_the_crystal's_percent": [-1.1], "each_face's_anions_and_any_foreign_ones_inside": {"top": ["2 O on 2 cations at 2.16 Å, -1.12 e", "1 O on 4 cations at 2.37 Å, -1.20 e"], "bottom": ["2 O on 2 cations at 2.16 Å, -1.11 e", "1 O on 4 cations at 2.36 Å, -1.20 e"]}, "cell_A": [[5.427, 0.0, 0.0], [0.0, 5.427, 0.0], [0.0, 0.0, 18.6]], "fractional_positions": {"O": "0.8430 0.8387 0.6247; 0.6009 0.3461 0.6203; 0.2192 0.7145 0.5136; 0.7121 0.7340 0.4999; 0.2448 0.2163 0.4964; 0.7471 0.2271 0.4875; 0.3379 0.8376 0.3784; 0.8327 0.6083 0.3753", "Ce": "0.9342 0.5023 0.5765; 0.5132 0.0108 0.5676; 0.0088 0.9329 0.4303; 0.4992 0.5074 0.4253"}}, "notes_on_the_results": {"doubts": ["Any faces with which it leaves its phase are passed over, so its faces needn't be those that it has at other thicknesses.", "No barrier towards the lower film was calculated, so this one may only rest on a shoulder on the way there."]}, "run_times": ["a crystal's r²SCAN+rVV10 relaxation in VASP, with steps from PET-MAD (12 atoms): 352 s on 16 vCPUs (AMD EPYC).", "a search of the faces with the learned potential PET-MAD, 2 runs (12 atoms): 137 to 147 s each on 16 vCPUs (AMD EPYC).", "a film's r²SCAN+rVV10 relaxation in VASP, with steps from PET-MAD, 5 runs (12 atoms): 205 to 2,148 s each on 8 vCPUs (AMD EPYC, Intel Xeon).", "relaxations with the learned potential PET-MAD (12 atoms): 26 s on 8 vCPUs (AMD EPYC).", "a film's single points in VASP, in r²SCAN+rVV10, r²SCAN, PBEsol and the LDA, with Bader's charges by critic2 (12 atoms): 423 s on 8 vCPUs (AMD EPYC).", "a film's one-shot HSE06 single point in VASP, after one in r²SCAN+rVV10 (12 atoms): 116 s on 16 vCPUs (AMD EPYC).", "a film's HSE06 single point in VASP, after one in r²SCAN+rVV10 (12 atoms): 291 s on 16 vCPUs (AMD EPYC).", "a crystal's single points in VASP, in r²SCAN+rVV10, r²SCAN, PBEsol and the LDA, with Bader's charges by critic2 (12 atoms): 243 s on 8 vCPUs (AMD EPYC).", "a crystal's one-shot HSE06 single point in VASP, after one in r²SCAN+rVV10, 2 runs (12 atoms): 156 to 158 s each on 8 vCPUs (AMD EPYC).", "a crystal's HSE06 single point in VASP, after one in r²SCAN+rVV10 (12 atoms): 1,001 s on 16 vCPUs (AMD EPYC).", "a crystal's single points in VASP, in r²SCAN+rVV10, r²SCAN, PBEsol and the LDA, with Bader's charges by critic2 (12 atoms): 230 s on 16 vCPUs (AMD EPYC).", "a crystal's HSE06 single point in VASP, after one in r²SCAN+rVV10 (12 atoms): 1,043 s on 32 vCPUs (AMD EPYC)."]}